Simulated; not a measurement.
{"formula": "AgHgPS4", "space_group": "Pc", "property": "band gap under pressure", "method": {"name": "r²SCAN, from cells of slightly less and more volume with the shape and atoms relaxed, at 0 K", "program": "dft", "known_error": "In our tests of r²SCAN on nine mostly stiff crystals without moments, the gap's dE/d ln V was on average 1.0 eV from the measured one and its dE/dP 7 meV per GPa, though a soft crystal's error per GPa can be many times that."}, "notes": ["The slopes leave out spin–orbit coupling, which can change them.", "The remaining notes are on the crystal's structure and ground state.", "r²SCAN puts Cu's and Ag's filled d levels too high, so such a compound's gap is typically 0.6 to 1.1 eV too narrow, and can close."], "values": {"gap_slope_with_pressure_meV_per_GPa": 38.9, "gap_slope_with_log_volume_eV": -1.31, "least_direct_gap_slope_with_log_volume_eV": -1.68, "hydrostatic_bulk_modulus_GPa": 33.8}, "structure": {"cell": {"a": 6.32, "b": 6.486, "c": 9.835, "beta": 129.13}, "sites": [["Ag", "2a", 0, 0.1379, 0], ["Hg", "2a", 0.2457, 0.3156, 0.745], ["P", "2a", 0.49, 0.1839, 0.4963], ["S", "2a", 0.1302, 0.3091, 0.2832], ["S", "2a", 0.4294, 0.1193, 0.0261], ["S", "2a", 0.6225, 0.3478, 0.7172], ["S", "2a", 0.7762, 0.2148, 0.4602]], "relaxed_in": "r²SCAN", "starting_structure": "a calculated one from the Open Quantum Materials Database"}, "ground_state": {"method": "r²SCAN", "program": "dft", "energy_above_hull_meV_per_atom": 0, "band_gap_eV": 1.85, "band_gap_with_spin_orbit_eV": 1.85, "magnetic_order": "none"}, "notes_on_the_results": {"notes": ["With 2% less and more volume (steps of 0.02 in ln V), and the shape and atoms relaxed, the pressure changes by +0.72 and −0.64 GPa, which is a bulk modulus of 33.8 GPa. Each 1% of volume changes a by 0.31%, b by 0.52% and c by 0.22%, and the angles too.", "The r²SCAN gap changes by +25 meV when squeezed and by −28 meV when stretched, so dE/d ln V is −1.31 eV and dE/dP is 38.9 meV per GPa.", "The least direct gap changes by +33 meV when squeezed and by −34 meV when stretched, so its dE/d ln V is −1.68 eV and its dE/dP is 49.7 meV per GPa."]}, "run_times": {"this_property": ["r²SCAN relaxation in a fixed cell, 7 runs (14 atoms, 120 k-points): from 28 s (4 steps) to 96 s (3 steps) on 16 vCPUs (AMD EPYC), summing to 5.2 min.", "r²SCAN single point with band energies, 3 runs (14 atoms, 36 k-points): from 14 s to 15 s (both of those: bands at 59 k-points) on 16 vCPUs (AMD EPYC), summing to 43 s.", "Together these used 95 vCPU-minutes."]}}